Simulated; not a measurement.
{"formula": "RhAsO4", "space_group": "Cmmm", "property": "orbital make-up of the electronic states", "method": {"name": "r²SCAN, with Löwdin's projections of the states", "program": "our DFT code", "known_error": "In our tests on 61 crystals, our DFT code and VASP agreed within 0.05 eV on a centre and 1 point on a share nine times in ten, but another choice of orbitals often changes a share by 10 to 60% of itself, and typically moves a centre by 0.1 eV, or by 0.3 for an early metal's d and 0.7 for a metal's p."}, "notes": ["Our DFT code projects the states on free atoms' orbitals, made orthogonal by Löwdin's method, and our own script averages over energy, so counts and shares are approximate.", "A shell's centre is the mean energy of the middle 80% of its filled states, over all its element's atoms, and its marks are the means around their 10% and 90% points. Its count includes its share of the bonds, so a formally empty shell has one too.", "What a shell has below the lowest energy that is counted, as in the 2s bands of N, O and F, is left out, so its count can be short.", "Energies are from the Fermi level, and states are counted down to −12 eV, or −17 for As 4s. A shell may have gaps between its marks, so its centre is a mean and needn't be a level. Weight in a distant band can pull a mark far out, and the centre too.", "Densities of states are of both spins, and are converged to about 5%, except beside narrow peaks and in dips. Those at the Fermi level are averaged over about 0.1 eV, so beside a steep edge they take in its tail.", "The rest of the states lies in shells that aren't named, such as most elements' outer s, or in no orbital, as between the atoms. Most metals' empty p shells aren't projected on, so their neighbours' counts and shares take in part of that weight."], "caution": "The crystal's structure or ground state is in some doubt; see the notes after the results.", "values": {"filled_shells": {"Rh 4d": {"electrons_per_atom": 7.2, "centre_eV": -2.99, "lower_mark_eV": -7.2, "upper_mark_eV": -0.7}, "As 4s": {"electrons_per_atom": 0.8, "centre_eV": -11.75, "lower_mark_eV": -13.1, "upper_mark_eV": -5.4}, "As 4p": {"electrons_per_atom": 1.2, "centre_eV": -7.87, "lower_mark_eV": -9.1, "upper_mark_eV": -4.3}, "O 2p": {"electrons_per_atom": 4.8, "centre_eV": -5.16, "lower_mark_eV": -8.5, "upper_mark_eV": -2.1}}, "states_at_the_fermi_level_per_eV_per_atom": 0.077, "mean_states_per_eV_per_atom_in_ranges_from_the_fermi_level": {"−1.5 to 0 eV": 0.49, "−0.3 to 0 eV": 0.15, "0 to 0.3 eV": 0.043, "0 to 1.5 eV": 0.12}, "shares_at_the_fermi_level_percent": {"Rh 4d": 51, "O 2p": 39, "As 4s": 4, "the rest": 5}, "states_at_the_fermi_level_per_eV_per_atom_of_its_element": {"Rh 4d": 0.24, "As 4s": 0.019, "As 4p": 0.002, "O 2p": 0.045}}, "structure": {"cell": {"a": 6.212, "b": 6.402, "c": 2.991}, "sites": [["Rh", "2a", 0, 0, 0], ["As", "2c", 0.5, 0, 0.5], ["O", "4h", 0.2116, 0, 0.5], ["O", "4i", 0, 0.3163, 0]], "relaxed_in": "r²SCAN", "starting_structure": "a calculated one from the Materials Project"}, "ground_state": {"method": "r²SCAN", "program": "our DFT code", "energy_above_hull_meV_per_atom": 36, "magnetic_order": "none"}, "notes_on_the_results": {"notes": ["Within 1.5 eV of the Fermi level the density of states, per eV and atom and averaged over about 0.1 eV, is highest (1.11) at −1.25 eV. It stays above half of that from −1.58 to −1.12 eV, which reaches beyond those 1.5 eV. Within 1.5 eV of the Fermi level it is lowest (0.034) at +0.30 eV.", "The remaining notes are on the crystal's structure and ground state.", "The crystal lies 36 meV per atom above another structure of this formula, one from our own calculations in space group Fdd2.", "The ground state's bands, in r²SCAN, touch or overlap only slightly, and that functional can close a real gap."]}, "run_times": {"this_property": ["Our DFT code, r²SCAN single point with density of states (6 atoms, 768 k-points, 4,950-point k-mesh for the density of states): 9 s on 16 vCPUs (AMD EPYC)."]}}